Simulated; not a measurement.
{"formula": "MgGa2Se2S2", "space_group": "R-3m", "property": "Seebeck coefficient against doping and temperature", "of": {"carriers": "holes"}, "method": {"name": "Boltzmann equation at a constant relaxation time, on r²SCAN's bands with spin–orbit coupling and without rVV10", "program": "The DFT code and BoltzTraP2 26.3.1", "known_error": "In our only tests with gaps over 1 eV in r²SCAN, on three oxides and TiCoSb, whose gaps reach 2.2 eV, it fell short of all 14 measured coefficients, typically by a third. Our checks add no k-points between the lines that a note describes, so a value can occasionally be off by several times what they show, above all where many bands cross near an edge, as in a supercell."}, "notes": ["Each mass is that of one parabolic band with as many holes and the same conductivity or Seebeck coefficient.", "While one sign of carrier conducts, the coefficient depends on how the relaxation time changes with energy, and not on its length. The second set of values has scattering in proportion to the density of states, which in doped crystals missed measurements by more, nearly always falling short, and sometimes had the wrong sign.", "Doping only moves the Fermi level in the static crystal's bands, which is crude at 10²¹ per cm³. Phonon drag and polarons are left out, and whether the crystal can be so doped or so heated isn't calculated.", "The remaining notes are on the crystal's structure and ground state.", "The gap in r²SCAN+rVV10 is typically 20 to 30% too narrow, by our tests."], "caution": "Some of these results are doubtful; see the notes after them.", "values": {"net_doping_per_cm3": [1e+18, 1e+19, 1e+20, 1e+21], "seebeck_coefficient_microvolt_per_K": {"300 K": [646, 450, 266, 104], "600 K": [744, 546, 349, 157], "900 K": [785, 587, 389, 192]}, "seebeck_coefficient_with_scattering_by_density_of_states_microvolt_per_K": {"300 K": [552, 357, 188, 97], "600 K": [698, 500, 309, 139], "900 K": [751, 554, 358, 169]}, "seebeck_coefficient_by_axis_microvolt_per_K": {"a": {"300 K": [647, 450, 266, 104], "600 K": [744, 546, 349, 156], "900 K": [784, 586, 388, 192]}, "c": {"300 K": [637, 440, 253, 103], "600 K": [756, 558, 362, 188], "900 K": [823, 625, 428, 239]}}, "conductivity_over_relaxation_time_1e18_per_ohm_m_s": {"300 K": [0.01, 0.1, 0.98, 11], "600 K": [0.01, 0.1, 1.0, 11], "900 K": [0.011, 0.11, 1.1, 11]}, "conductivity_over_relaxation_time_by_axis_1e18_per_ohm_m_s": {"a": {"300 K": [0.015, 0.15, 1.4, 16], "600 K": [0.015, 0.15, 1.5, 16], "900 K": [0.016, 0.16, 1.6, 16]}, "c": {"300 K": [0.00053, 0.0053, 0.051, 0.45], "600 K": [0.00052, 0.0052, 0.052, 0.55], "900 K": [0.0006, 0.006, 0.06, 0.66]}}, "undoped_seebeck_coefficient_microvolt_per_K": {"900 K": -869}, "undoped_seebeck_coefficient_with_scattering_by_density_of_states_microvolt_per_K": {"900 K": -976}, "undoped_seebeck_coefficient_by_axis_microvolt_per_K": {"a": {"900 K": -843}, "c": {"900 K": -1014}}, "undoped_conductivity_over_relaxation_time_1e18_per_ohm_m_s": {"900 K": 0.00012}, "undoped_conductivity_over_relaxation_time_by_axis_1e18_per_ohm_m_s": {"a": {"900 K": 0.00015}, "c": {"900 K": 5.2e-05}}, "undoped_carriers_of_each_sign_per_cm3": {"900 K": 840000000000000.0}, "fermi_level_below_the_valence_band_top_eV": {"300 K": [-0.12, -0.06, 0.0, 0.11], "600 K": [-0.31, -0.19, -0.07, 0.09], "900 K": [-0.51, -0.33, -0.15, 0.06]}, "conductivity_mass_in_electron_masses": {"300 K": [2.7, 2.8, 2.9, 2.7], "600 K": [2.7, 2.7, 2.7, 2.6], "900 K": [2.6, 2.6, 2.6, 2.6]}, "seebeck_mass_in_electron_masses": {"300 K": [3.3, 3.3, 3.6, 3.8], "600 K": [3.5, 3.5, 3.5, 3.3], "900 K": [3.2, 3.2, 3.2, 3.0]}, "highest_power_factor_over_relaxation_time_1e10_W_per_m_K2_s": {"300 K": 12, "600 K": 27, "900 K": 41}, "doping_at_that_power_factor_per_cm3": {"300 K": 7e+20, "600 K": 1e+21, "900 K": 1e+21}, "seebeck_coefficient_at_that_power_factor_microvolt_per_K": {"300 K": 133, "600 K": 157, "900 K": 192}, "gap_of_these_bands_eV": 1.81}, "structure": {"cell": {"a": 3.806, "c": 37.604}, "sites": [["Mg", "3a", 0, 0, 0], ["Ga", "6c", 0, 0, 0.2401], ["Se", "6c", 0, 0, 0.1227], ["S", "6c", 0, 0, 0.2982]], "relaxed_in": "r²SCAN+rVV10", "starting_structure": "a calculated one, made by putting other elements into a structure from the Materials Project or the Crystallography Open Database and relaxing it with the learned potential PET-OMat"}, "ground_state": {"method": "r²SCAN+rVV10", "program": "dft", "energy_above_hull_meV_per_atom": 0, "magnetic_order": "none"}, "notes_on_the_results": {"notes": ["The bands have a gap of 1.81 eV, against a gap of 1.85 eV without spin–orbit coupling.", "The sums count the calculated bands' states within 1.2 eV of the band edges, with BoltzTraP2's limit on the Fermi function's argument (fd._FD_XMAX) set to 60. For the second set, our script finds the mean squared velocity at each energy in bins of 0.005 meV, on up to eight randomly shifted k-meshes.", "BoltzTraP2 interpolated the bands from 1,227 k-points that symmetry leaves distinct, and misses further points near the edges by about 1 meV. The crystal's lattice planes lie up to 12.5 Å apart, so each k-point near a band edge was put on a line of 16 across the zone, at right angles to those planes. As a check, the sums were repeated with lines of half as many, and with a Fourier series that is smoother from one line to the next, each time with other random shifts. That changes the given tables of Seebeck coefficients and conductivities by 1% or less, with a coefficient's size taken as at least 86 μV/K and at most 500.", "The undoped values hang on the gap, and the coefficient above all on the assumption that electrons and holes have the same relaxation time. At 900 K they hold only for a perfect crystal, since a real one's defects can outnumber so few carriers. At 300 and 600 K so few carriers cross the gap that they aren't given.", "The values without an axis are for grains of all orientations side by side. It can conduct under 5% as well along c as it does at best, so the coefficient there is of little use.", "The highest power factor is sought among the dopings of 10¹⁷ to 10²¹ per cm³ that give the coefficient the carriers' own sign, and leave the Fermi level within 0.5 eV of the gap. At 600 and 900 K it is still rising at one of those limits."]}, "run_times": {"this_property": ["r²SCAN single point, 2 runs (7 atoms): 6 s (100 k-points) and 8 s (256 k-points) on 4 vCPUs (AMD EPYC).", "r²SCAN single point with band energies, 2 runs (7 atoms, 100 k-points): 6 s (bands at 3 k-points) and 10 s (bands at 59 k-points) on 4 vCPUs (AMD EPYC).", "r²SCAN+SOC single point with band energies, 4 runs (7 atoms, 100 k-points): from 7 s (bands at 30 k-points) to 11 s (bands at 47 k-points) on 16 vCPUs (AMD EPYC), summing to 36 s.", "r²SCAN+SOC single point with band energies, 5 runs (7 atoms, 100 k-points): from 77 s to 3.2 min (both of those: bands at 215 k-points) on 4 vCPUs (Intel Xeon), summing to 9.8 min.", "BoltzTraP2, band interpolation and Boltzmann transport, 3 runs (7 atoms, 9 bands): from 63 s to 98 s (both of those: 1,227 irreducible k-points) on 4 vCPUs (AMD EPYC), summing to 3.8 min.", "Together these used 66 vCPU-minutes."]}}